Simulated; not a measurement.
{"formula": "CaCuSiO4·H2O", "space_group": "P2_1/c", "property": "relaxed structure and formation energy", "method": {"name": "r²SCAN", "program": "dft", "known_error": "On oxides and halides in our tests, it missed measured formation enthalpies by 0.07 eV per atom and volumes by 1% on average. Its competing phases and elements may have used any of our builds. Put on one zero, their energies agreed within 0.13 meV per atom in nine of ten, but about one magnetic run in fifty ended in another state."}, "notes": ["The hull is built from a list of measured and predicted phases of these elements, in the same method. Most of those were relaxed by a learned potential and then loosely by DFT, which in a few left the potential's cell as it was.", "In our tests the cohesive energies of 22 transition metals missed by 0.4 eV per atom on average, and a compound carries its elements' errors in proportion.", "The formation energy leaves out zero-point energy, which matters with so much hydrogen.", "A label such as Cu1 counts that element's sites, in the structure's order.", "Our list of phases has no other structure of this formula, so none was compared.", "Its gap is called direct or indirect in the zone of the magnetic cell, which is twice as large as the crystal's primitive cell and folds its bands.", "r²SCAN can choose the wrong magnetic order, or give one to a crystal that really has none."], "caution": "Some of these results are doubtful; see the notes after them.", "structure": {"cell": {"a": 5.023, "b": 16.06, "c": 5.341, "beta": 102.8}, "sites": [["Ca", "4e", 0.1512, 0.1766, 0.3464], ["Cu", "2a", 0, 0, 0], ["Cu", "2d", 0.5, 0, 0.5], ["H", "4e", 0.1492, 0.6683, 0.7327], ["H", "4e", 0.3262, 0.7389, 0.9074], ["Si", "4e", 0.4812, 0.1115, 0.9708], ["O", "4e", 0.1444, 0.709, 0.8693], ["O", "4e", 0.1856, 0.6032, 0.4628], ["O", "4e", 0.3433, 0.0537, 0.1682], ["O", "4e", 0.3491, 0.0862, 0.6735], ["O", "4e", 0.3998, 0.2061, 0.029]], "relaxed_in": "r²SCAN", "before_relaxation": {"source": "a measured one from the Crystallography Open Database", "space_group": "P2_1/c", "cell": {"a": 5.03, "b": 16.135, "c": 5.343, "beta": 102.96}, "sites": [["Ca", "4e", 0.1496, 0.1767, 0.3464], ["Cu", "2a", 0, 0, 0], ["Cu", "2d", 0.5, 0, 0.5], ["H", "4e", 0.181, 0.684, 0.778], ["H", "4e", 0.316, 0.742, 0.919], ["Si", "4e", 0.4802, 0.1112, 0.971], ["O", "4e", 0.1475, 0.7094, 0.8743], ["O", "4e", 0.1871, 0.6023, 0.4617], ["O", "4e", 0.3419, 0.0541, 0.1691], ["O", "4e", 0.3461, 0.0853, 0.674], ["O", "4e", 0.3995, 0.2058, 0.0268]]}}, "values": {"formation_energy_eV_per_atom": -2.105, "energy_above_hull_meV_per_atom": 3, "cohesive_energy_eV_per_atom": 5.06, "band_gap_eV": 1.81, "gap_is_direct": false, "least_direct_gap_eV": 1.86, "density_g_per_cm3": 3.38, "volume_Å3_per_atom": 10.5, "magnetic_order": "antiferromagnetic", "kind_of_order_is_decided_in_this_method": true, "net_moment_μB_per_formula_unit": 0.0, "dimensions_of_bonding": 3, "is_polar": false, "nearest_neighbours_Å": {"H–O": 0.98, "Si–O": 1.62, "Cu–O": 1.91, "Ca–O": 2.32}, "neighbours": {"Ca": "7 O at 2.32 to 2.48 Å", "Cu1 and Cu2": "4 O at 1.91 to 1.97 Å [CuO₄ square]", "H1": "1 O at 0.98 Å, facing 1 O at 1.82 Å (O–H···O 172°)", "H2": "1 O at 1.01 Å, facing 1 O at 1.61 Å (O–H···O 175°)", "Si": "4 O at 1.62 to 1.67 Å [SiO₄ tetrahedron, angles 104 to 111°]", "O1": "2 H at 0.98 and 1.01 Å (107° apart) and 2 Ca at 2.40 and 2.48 Å (Ca–O–Ca 94°)", "O2 and O4": "1 Si at 1.63 to 1.64 Å, 1 Cu at 1.91 to 1.93 Å (Si–O–Cu 122 to 123°) and 1 Ca at 2.32 to 2.40 Å", "O3": "1 Si at 1.67 Å, 2 Cu at 1.96 and 1.97 Å and 1 Ca at 2.48 Å", "O5": "1 H at 1.61 Å (bonded to another atom), 1 Si at 1.62 Å and 2 Ca at 2.35 and 2.37 Å"}, "shortest_distances_of_other_pairs_Å": {"Cu–Si": 3.04, "Ca–Si": 3.06, "Cu–Cu": 3.24, "Ca–Cu": 3.34, "Ca–Ca": 3.56, "Si–Si": 3.6}, "lowest_mixture_of_other_formulas": [{"formula": "Ca2Si2O5(OH)2·H2O", "space_group": "Fdd2", "share_of_atoms": 0.8, "formation_energy_eV_per_atom": -2.442, "structure_is_from": "the Materials Project"}, {"formula": "CuO", "space_group": "C2/c", "share_of_atoms": 0.2, "formation_energy_eV_per_atom": -0.771, "structure_is_from": "the Materials Project"}], "energy_above_that_mixture_meV_per_atom": 3}, "measured": ["Measured at an unlisted temperature: a = 5.030 Å, b = 16.135 Å, c = 5.343 Å and β = 102.96° (Tschermaks Mineralogische und Petrographische Mitteilungen 34, 15, 1985; COD 9009620). The relaxed volume is 0.6% smaller. In the measured cell, the relaxed fractional coordinates put every atom but H within 0.03 Å of its measured place, and every H within 0.37 Å. A measured place of H is often rough, above all where it was found with X-rays, which hardly see H and put it too near the atom that it is bonded to.", "Measured: density 3.359 g/cm³ (stringhamite, calculated from unit cell, X-ray).", "Measured: volume 10.56 Å³/atom (diffraction)."], "notes_on_the_results": {"notes": ["DFT reaches this structure both by itself and after a learned potential has taken the relaxation's first steps. No distortion of lower symmetry was looked for, except any that an order of spins or orbitals brings, so the crystal may be unstable against one.", "Through its 7 O, Ca shares edges with 2 Ca, 2 Cu and 1 Si, and corners with 3 Si. Through its 4 O, each Cu shares edges with 2 Ca, and corners with 2 Cu (Cu–O–Cu 111°) and 4 Si. Through its 4 O, Si shares an edge with 1 Ca, and corners with 3 Ca and 4 Cu.", "The formation energy is relative to fcc Ca, fcc Cu, H₂ molecules, diamond Si and O₂ molecules.", "The relaxed crystal is itself among the listed phases, one from the Materials Project, and the Materials Project or the COD lists a sample in its space group.", "Without a U, the gap in r²SCAN of a compound with moments on an open d shell can be several times too narrow."]}, "run_times": {"relaxation_and_ground_state": ["The learned potential PET-MAD, first guess at the structure, which DFT may not use (40 atoms): 19 s on 4 vCPUs (Intel Xeon).", "r²SCAN single point, 27 runs (spin-polarised): from 12 s (40 atoms, 24 k-points, light settings) to 94 s (80 atoms, 48 k-points) on 16 vCPUs, summing to 13 min.", "r²SCAN single point (40 atoms, 24 k-points, light settings): 28 s on 4 vCPUs (AMD EPYC).", "r²SCAN relaxation, 3 runs (spin-polarised): from 27 s (40 atoms, 24 k-points, 6 steps) to 1.8 min (80 atoms, 12 k-points, 5 steps) on 16 vCPUs, summing to 2.8 min.", "r²SCAN single point with band energies, 2 runs (80 atoms, 48 k-points, spin-polarised): 2.9 min (bands at 20 k-points) and 4.2 min (bands at 49 k-points) on 16 vCPUs (AMD EPYC).", "Together these used 6.2 vCPU-hours."]}}